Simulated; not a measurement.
{"formula": "K2CrBr4", "space_group": "P4/mmm", "property": "orbital make-up of the electronic states", "method": {"name": "r²SCAN+U+rVV10 (U = 1 eV on Cr), with Löwdin's projections of the states", "program": "our DFT code", "known_error": "In our tests on eleven compounds of Cr to Ni, VASP's U, which acts on other orbitals than our DFT code's, gave the d states 1 to 9 points more of the valence edge, in one made the lowest empty state another band's, and moved the d states' centre up by up to 0.4 eV and the anion's p down by up to 0.6 in the five where those were compared, while another choice of orbitals often changes a share by 10 to 60% of itself."}, "notes": ["Our DFT code projects the states on free atoms' orbitals, made orthogonal by Löwdin's method, and our own script averages over energy, so counts and shares are approximate.", "A shell's centre is the mean energy of the middle 80% of its filled states, over all its element's atoms, and its marks are the means around their 10% and 90% points. Its count includes its share of the bonds, so a formally empty shell has one too.", "Energies are from the valence-band top, and states are counted down to −17 eV. A shell may have gaps between its marks, so its centre is a mean and needn't be a level. Weight in a distant band can pull a mark far out, and the centre too.", "The U lowers the filled states of the shell that it acts on and raises the empty ones, so these figures depend on its size.", "The shares of the highest filled and the lowest empty state are means over any states that are degenerate with them. Those within 0.3 eV can differ, since a flatter band nearby can outweigh that state.", "The rest of the states lies in shells that aren't named, such as most elements' outer s, or in no orbital, as between the atoms. Most metals' empty p shells aren't projected on, so their neighbours' counts and shares take in part of that weight.", "These states are calculated without spin–orbit coupling, which would split Br 4p.", "The remaining notes are on the crystal's structure and ground state.", "In our tests on five chlorides and bromides, the gap in r²SCAN with a U was up to 1.5 eV too narrow.", "r²SCAN+U+rVV10 can choose the wrong magnetic order, or give one to a crystal that really has none."], "caution": "The crystal's structure or ground state is in some doubt; see the notes after the results.", "values": {"filled_shells": {"K 3p": {"electrons_per_atom": 6.0, "centre_eV": -12.34, "lower_mark_eV": -12.4, "upper_mark_eV": -12.3}, "Cr 3d": {"electrons_per_atom": 4.7, "centre_eV": -0.95, "lower_mark_eV": -2.8, "upper_mark_eV": 0.0}, "Br 4p": {"electrons_per_atom": 5.6, "centre_eV": -1.73, "lower_mark_eV": -2.9, "upper_mark_eV": -0.6}}, "shares_within_0.3_eV_of_the_valence_band_top_percent": {"Cr 3d": 65, "Br 4p": 33, "the rest": 3}, "shares_within_0.3_eV_of_the_conduction_band_bottom_percent": {"Cr 3d": 62, "Br 4p": 32, "the rest": 5}, "shares_of_the_highest_filled_state_percent": {"Cr 3d": 57, "Br 4p": 41, "the rest": 1}, "shares_of_the_lowest_empty_state_percent": {"Cr 3d": 63, "Br 4p": 31, "the rest": 6}}, "structure": {"cell": {"a": 7.514, "c": 4.151}, "sites": [["K", "2e", 0, 0.5, 0.5], ["Cr", "1a", 0, 0, 0], ["Br", "4j", 0.2361, 0.2361, 0]], "relaxed_in": "r²SCAN+U+rVV10 (U = 1 eV on Cr)", "starting_structure": "a calculated one, made by putting other elements into a structure from the Materials Project or the Crystallography Open Database and relaxing it with the learned potential PET-OMat"}, "ground_state": {"method": "r²SCAN+U+rVV10", "program": "our DFT code", "energy_above_hull_meV_per_atom": 29, "magnetic_order": "antiferromagnetic"}, "notes_on_the_results": {"notes": ["The highest energy at which K 3p holds most of the states is −12.22 eV, and the next band begins 8.55 eV above that.", "The remaining notes are on the crystal's structure and ground state.", "The electrons with a U may settle in several states, and this is the lowest that a search found in this cell."]}, "run_times": {"this_property": ["Our DFT code, r²SCAN+U+rVV10 single point with density of states (14 atoms, 4×4×4 k-mesh, 9×9×9 k-mesh for the density of states, spin-polarised): 27 s on 16 vCPUs (Intel Xeon)."]}}